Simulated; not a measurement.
{"formula": "BaAu2Zn6", "space_group": "P4/mmm", "property": "optical response and colour of a metal", "method": {"name": "r²SCAN", "program": "dft", "known_error": "In our tests on 21 metals, its reflectance near 633 nm missed the measured one by 4 percentage points in the median, but by 19 to 28 in copper, TiN and AuAl₂, and in an earlier test by 38 in VN."}, "notes": ["The spectrum is that of independent particles, without local fields or spin–orbit coupling. The free electrons' damping isn't calculated, but taken as 0.1 eV. The transitions between bands are smeared by 0.1 eV, and their lifetimes, which would smooth peaks and dips, are left out.", "A reflectance is a flat surface's at normal incidence, and the colour is that of its mirror reflection in daylight. They and ε are means over polarisations. The film is free-standing and has that mean ε, and the sunlight is AM1.5G. The sphere is far smaller than the wavelength, and a value for a range is a mean over photon energy.", "r²SCAN puts the filled d bands of Au too high, so any transitions from them begin too low, in a true metal by some tenths of an eV.", "The lowest plasmon is taken as the first energy at which ε₁ rises through zero with an ε₂ under 2, or under 5 if that zero is sharp. The strongest peak of energy loss can lie far higher. Over 8 eV ε₁ often grazes zero, so the plasmon can be many eV wide, and another zero could have counted. Its energy hasn't been tested against measurement."], "structure": {"cell": {"a": 4.362, "c": 8.938}, "sites": [["Ba", "1a", 0, 0, 0], ["Au", "2h", 0.5, 0.5, 0.1624], ["Zn", "1b", 0, 0, 0.5], ["Zn", "1d", 0.5, 0.5, 0.5], ["Zn", "4i", 0, 0.5, 0.3265]], "relaxed_in": "r²SCAN", "starting_structure": "a guess, made by putting other elements into a known structure and scaling its cell"}, "values": {"unscreened_plasma_energy_of_free_electrons_eV": 6.48, "least_unscreened_plasma_energy_over_polarisations_eV": 4.78, "polarisation_of_plasmon_and_onset": "across c", "lowest_plasmon_eV": 10.04, "interband_onset_eV": null, "reflectance_percent": {"450 nm": 81, "550 nm": 73, "633 nm": 74, "650 nm": 75}, "permittivity_at_633_nm": {"ε1": -19, "ε2": 22}, "interband_ε2": {"0.5 eV": 79, "0.75 eV": 42, "1 eV": 34, "1.25 eV": 31, "1.5 eV": 37, "2 eV": 21, "3 eV": 5.1, "5 eV": 3.1}, "plasmonic_quality_−ε1/ε2_at_633_nm": 0.88, "colour_CIELAB": {"L*": 89, "a*": 1, "b*": -5, "C*": 5}, "sunlight_absorbed_by_an_opaque_piece_percent": 24, "daylight_through_a_10_nm_film_percent": 18, "width_of_hyperbolic_range_eV": 0.0, "absorption_of_a_small_sphere_in_water_um2_per_um3": {"400 to 700 nm": 10, "700 to 1350 nm": 3.2}, "mean_interband_ε2_from_800_to_2500_nm": 40}, "ground_state": {"method": "r²SCAN", "program": "dft", "energy_above_hull_meV_per_atom": 103, "magnetic_order": "none"}, "notes_on_the_results": {"notes": ["The free electrons' plasma energy is 6.48 eV (7.2 across c and 4.8 along c). The plasmon is given for light polarised across c, where the crystal conducts best. That polarisation's ε₁ first rises through zero at 7.41 eV, but with an ε₂ of 2.1 that is too damped to count as a plasmon. With such a loss a zero counts only if its width is under a fifth of its energy, and this one's width is 7.25 eV. The lowest zero that is sharp, or has little loss, is the plasmon at 10.04 eV.", "Up to 8 eV, the mean ε₂ of the transitions between bands has a local peak of 6.4 at 3.7 eV. For light polarised across c, the ε₂ of the transitions between bands is already over 1 at 0.3 eV, the lowest energy that is looked at, so no onset is given. A clear window, in which it stays under 1 just above the plasmon, is looked for only where the plasmon lies under 5 eV.", "At 633 nm, by axis, ε is −24 + 21i across c and −10 + 25i along c. Depending on the polarisation, it reflects 79% across c and 66% along c, a contrast of 13 points.", "The absorption of a small sphere of it in water has no strong, clear peak between 0.5 and 5 eV, but rises to 145 μm² per μm³ by 5 eV. The sphere's plasmon needs ε₁ near −3.5 and a small ε₂.", "From 7.41 eV to 8 eV, the highest that is looked at, ε₁ is negative for one polarisation and positive for another. But to count as hyperbolic it has to be larger in size than ε₂ in both, and no such range is 0.05 eV wide. Within that stretch it comes nearest at 7.56 eV, where ε is 0.06 + 2.3i across c and −0.72 + 1.5i along c."]}, "run_times": {"this_property": ["r²SCAN single point with independent-particle optics (9 atoms, 384 k-points, 192-point k-mesh for the optics, 118 bands, k·p interpolation between the k-points): 83 s on 4 vCPUs (AMD EPYC)."]}}